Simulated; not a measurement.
{"formula": "Au(O2)Cl", "space_group": "C2/c", "property": "spin–orbit splittings at the band edges", "method": {"name": "r²SCAN with spin–orbit coupling", "program": "dft", "known_error": "In our tests on 11 semiconductors with no atom heavier than tellurium, r²SCAN's split-off energies were typically 5% under the measured ones (in Carrier and Wei, arXiv:cond-mat/0403409), while its gaps are usually too narrow, and its spin splittings have had only one test against measurement (Sakano et al., arXiv:1205.3005)."}, "notes": ["The bands, and so the gap, were made self-consistent with spin–orbit coupling, with no atom moved.", "The crystal has an inversion, which with time reversal keeps every level twofold, so no band's spins are split.", "Coordinates of k are in the reciprocal axes of the conventional cell.", "The remaining notes are on the crystal's structure and ground state.", "With spin–orbit coupling a gap in r²SCAN+rVV10 is usually too narrow, so it needn't be nearer the real one than the gap without."], "caution": "Some of these results are doubtful; see the notes after them.", "values": {"r²SCAN_gap_without_the_coupling_eV": 0.33, "r²SCAN_gap_with_the_coupling_eV": 0.22, "valence_top_at": "near k = (0.49, 0, −0.51)", "conduction_bottom_at": "near k = (0.35, 0.99, −0.01)", "valence_spin_splitting_meV": 0, "valence_spin_splitting_coefficient_α_eV_Å": 0, "conduction_spin_splitting_meV": 0, "conduction_spin_splitting_coefficient_α_eV_Å": 0}, "structure": {"cell": {"a": 4.774, "b": 18.263, "c": 3.411, "beta": 93.23}, "sites": [["Au", "4c", 0.25, 0.25, 0], ["Cl", "4e", 0, 0.6473, 0.25], ["O", "8f", 0.1265, 0.0368, 0.7598]], "relaxed_in": "r²SCAN+rVV10", "starting_structure": "a calculated one from the Alexandria database"}, "ground_state": {"method": "r²SCAN+rVV10", "program": "dft", "energy_above_hull_meV_per_atom": 186, "magnetic_order": "none"}, "notes_on_the_results": {"notes": ["In so narrow a gap the coupling may have inverted the bands, which this calculation doesn't check.", "Without the coupling, neither edge is a threefold level that lies clear of the other bands, so no split-off energy is given.", "The remaining notes are on the crystal's structure and ground state.", "In r²SCAN+rVV10, a gap as narrow as this crystal's is often half the real one, or less."]}, "run_times": {"this_property": ["r²SCAN single point, 2 runs (8 atoms): 4 s (64 k-points) and 11 s (256 k-points) on 4 vCPUs (AMD EPYC).", "r²SCAN single point with band energies (8 atoms, 140 k-points, bands at 241 k-points): 14 s on 16 vCPUs (Intel Xeon).", "r²SCAN single point with band energies (8 atoms, 140 k-points, bands at 15 k-points): 7 s on 4 vCPUs (AMD EPYC).", "r²SCAN+SOC single point with band energies (8 atoms, 96 k-points, with a search for the band edges over many further k-points): 14 s on 16 vCPUs (Intel Xeon).", "Together these used 8.9 vCPU-minutes."]}}